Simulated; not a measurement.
{"film": "organosilicate glass (SiCOH) with one methyl group to each Si", "guest": "In", "method": "Plane-wave PAW DFT in our DFT code, at Γ, in fixed periodic cells with one added atom of the guest. Many starts were proposed by a learned potential, and r²SCAN found every structure here, with a cutoff of 330 eV, coarse grids and a held total spin. Energies are single points at those structures, with a free spin and the program's search for lower electronic states, in r²SCAN, r²SCAN+rVV10 and PBEsol at 570 eV, and in HSE06 and DD-PBE0 at 510 eV. (The cutoffs are smooth, and the program's warnings quote their upper ends, 10% higher.) Another method may prefer another site, spin or path than r²SCAN's. DD-PBE0 is PBE0 with 1/ε∞ of exact exchange, here 0.47. A full shell with a wide gap was tested for a magnetic state only in r²SCAN. There is no spin–orbit coupling, and no thermal or zero-point term. A cell's highest filled and lowest empty Kohn–Sham levels are given where they lie at the guest, shifted for its images, which can put them outside the gap.", "cells": "The film is modelled by 5 periodic cells, with no surface, which were chosen from 12 for a low energy and a wide gap. Each was built from chosen groups, with no dangling bond, by Wooten, Winer and Weaire's bond switching on our own rough springs, at a chosen 1.3 g/cm³, so its chemistry is assumed, and a deposited film has more defects. The learned potential PET-MAD-S 1.6 then relaxed each, with or without a brief anneal, and kept whichever of 70 or more local disturbances lowered it, and r²SCAN+rVV10 relaxed it to zero stress. This record uses 3 of them.", "check_against_measurements": "We found no measured energy of solution or charge level to check these against. Ten ions' bonds in silica, two silicate glasses and As₂Se₃ were a mean of 3.7% from those in X-ray absorption, and mostly too long, which missed our mark of 3%. The measured ions have compensating charges nearby, which these lack, and six are in a glass of another composition.", "known_errors": "Cells scatter by a median 0.14 eV, and in 10 trials another seed's first search moved the stablest energy by a mean of 0.15 eV (each about 6% of a typical one), and at worst by 0.65 eV. In cells four times as large, 9 energies at charge +1 moved by a mean of 0.02 eV (about 1%), 16 at +2 by 0.10 eV (2%), and 10 at higher charges by 0.25 eV (5%), and at worst by 0.53 eV. About a tenth of charged sites have a potential that is centred away from the guest, and can be further off. VASP's r²SCAN, at the same structures, differed from 21 energies of solution by a mean of 0.04 eV (1.5%). A search twice as hard found a site over 0.1 eV lower for 16 of 81 charges, and ended that much higher for 3. Real films have rarer and deeper sites, and other defects, than a few small cells do, and their density may differ.", "film_alone": {"atoms_in_a_cell": {"Si": 22, "C": 22, "O": 33, "H": 66}, "density_g_per_cm3": 1.5, "r²SCAN_permittivity_at_Γ_as_a_median_of_three_cells": {"static": 3.07, "optical": 2.14}, "gap_at_Γ_eV": {"r²SCAN": 6.06, "r²SCAN+rVV10": 5.91, "PBEsol": 5.47, "HSE06": 6.88, "DD-PBE0": 9.55}}, "definitions": "An energy of solution is that of moving one atom from its own crystal (tetragonal In, relaxed in each semilocal method on a dense mesh), or from the vacuum, to the lowest site found in a cell. Any electrons go to or from the middle of that method's gap. A real contact sets another Fermi level, and each eV higher adds the charge × 1 eV, so a negative energy needn't mean that the metal dissolves. A charge is the whole cell's, and needn't be the guest's oxidation state. Its images are corrected by Kumagai and Oba's scheme. Charges from 0 to +2 were tried. A learned potential relaxed over 100 starts in a cell, in its voids and its bonds, and at each charge r²SCAN relaxed the lowest few and some others. The guest replaces no atom, so a slow reaction with the film could end lower. A charge has values only if r²SCAN leaves no loose electron, hole or spin in the film in at least half of the cells, though the film's own bonds may take up or give a pair of electrons. A level under 0 or over the gap lies in a band. Two of the film's atoms count as bonded up to 0.33 Å over their covalent radii's sum, unless both are Si, Ge, B or P and they share two or more N, O or C neighbours. A bond is listed as broken or made only if their distance also changes by over 0.5 Å, and a metal's contacts with metals, Si or Ge aren't listed.", "stablest_charge_at_mid-gap": {"r²SCAN": "+1", "r²SCAN+rVV10": "+1", "PBEsol": "+1", "HSE06": "+1", "DD-PBE0": "+1"}, "its_mean_energy_of_solution_eV": {"from_its_crystal": {"r²SCAN": 1.2, "r²SCAN+rVV10": 1.06, "PBEsol": 1.32}, "from_the_free_atom": {"r²SCAN": -1.19, "r²SCAN+rVV10": -1.58, "PBEsol": -1.4, "HSE06": -1.16, "DD-PBE0": -1.4}}, "references'_moments_μB": {"the_free_atom": 1.0}, "mean_charge_levels_over_the_valence_edge_eV": {"r²SCAN": {"+2/+1": -0.65, "+1/0": 3.98}, "r²SCAN+rVV10": {"+2/+1": -0.61, "+1/0": 3.96}, "PBEsol": {"+2/+1": -0.8, "+1/0": 3.81}, "HSE06": {"+2/+1": -0.15, "+1/0": 4.66}, "DD-PBE0": {"+2/+1": 1.5, "+1/0": 6.26}}, "methods_agree_on": {"the_stablest_charge": true, "the_sign_from_its_crystal": true, "the_sign_from_the_free_atom": true}, "by_charge": {"0": {"mean_from_its_crystal_eV": {"r²SCAN": 2.15, "r²SCAN+rVV10": 2.06, "PBEsol": 2.4}, "mean_from_the_free_atom_eV": {"r²SCAN": -0.24, "r²SCAN+rVV10": -0.58, "PBEsol": -0.33, "HSE06": 0.06, "DD-PBE0": 0.08}, "r²SCAN_lowest_sites": {"cell 1": {"from_its_crystal_eV": 2.14, "film's_bonds_changed": "none", "neighbours_Å": "none (the nearest is H at 2.82)", "guest's_Bader_charge_e": 0.19, "cell's_moment_μB": 1.0, "guest's_Hirshfeld_moment_μB": 0.61, "atoms_within_3.6_Å_of_the_guest_xyz": "H -2.68 0.68 -0.54; H -1.60 -2.17 -1.00; O 2.45 -1.18 -0.94; O 2.59 1.39 -0.87; H -1.10 1.79 -2.26; H 0.08 -1.67 2.63; H -1.17 1.90 2.28; H 0.53 2.46 -2.29; H 0.21 -2.63 -2.33; O 1.58 -3.17 0.47; H -1.22 -3.37 0.24; Si 3.20 0.08 -1.63"}, "cell 2": {"from_its_crystal_eV": 2.21, "film's_bonds_changed": "none", "neighbours_Å": "none (the nearest is H at 2.73)", "guest's_Bader_charge_e": 0.17, "cell's_moment_μB": 1.0, "guest's_Hirshfeld_moment_μB": 0.64, "highest_filled_level": {"over_the_film's_valence_edge_eV": 4.26, "share_on_the_guest": 0.5}, "atoms_within_3.6_Å_of_the_guest_xyz": "H -0.63 2.55 -0.74; H -0.24 -1.71 -2.14; H 0.93 2.72 0.10; H 2.29 -1.44 1.50; O 0.31 0.40 3.14; C 0.26 3.18 -0.63; H -3.04 -1.30 -0.20; H 1.68 -2.89 -1.13; C -1.03 -1.89 -2.88"}, "cell 3": {"from_its_crystal_eV": 2.12, "film's_bonds_changed": "none", "neighbours_Å": "none (the nearest is H at 2.81)", "guest's_Bader_charge_e": 0.17, "cell's_moment_μB": 1.0, "guest's_Hirshfeld_moment_μB": 0.62, "highest_filled_level": {"over_the_film's_valence_edge_eV": 4.59, "share_on_the_guest": 0.5}, "atoms_within_3.6_Å_of_the_guest_xyz": "H 0.51 0.25 2.75; O -2.53 0.53 1.27; H 1.35 -0.98 -2.51; O -2.79 -0.41 -1.16; H -0.67 1.06 -2.95; H 1.52 0.77 -2.74; H -0.07 3.04 -1.15; H 2.13 -0.44 2.63; C 1.55 0.38 3.05; O 2.52 2.17 1.00; H -0.22 -2.79 -2.10; H 3.45 -0.60 0.44; Si -3.52 -0.34 0.29; C 1.94 -0.21 -3.01; H -0.70 -3.31 1.21"}}}, "+1": {"mean_from_its_crystal_eV": {"r²SCAN": 1.2, "r²SCAN+rVV10": 1.06, "PBEsol": 1.32}, "mean_from_the_free_atom_eV": {"r²SCAN": -1.19, "r²SCAN+rVV10": -1.58, "PBEsol": -1.4, "HSE06": -1.16, "DD-PBE0": -1.4}, "r²SCAN_lowest_sites": {"cell 1": {"from_its_crystal_eV": 1.03, "charge_correction_in_that_eV": 0.52, "film's_bonds_changed": "none", "neighbours_Å": "O 2.54, O 2.55, O 2.63", "guest's_Bader_charge_e": 0.86, "cell's_moment_μB": 0, "highest_filled_level": {"over_the_film's_valence_edge_eV": -0.73, "share_on_the_guest": 0.56}, "lowest_empty_level": {"over_the_film's_valence_edge_eV": 4.5, "share_on_the_guest": 0.47}, "atoms_within_3.6_Å_of_the_guest_xyz": "O 1.55 -1.00 -1.74; O 1.74 1.66 0.85; O 1.52 -1.55 1.48; O 1.75 1.50 -1.72; H -2.67 1.26 0.78; O 0.86 -3.15 -0.54; Si 2.06 2.55 -0.51; H -1.39 -2.62 1.54; Si 0.98 -3.06 1.08; H -2.36 -2.30 -0.86; Si 2.41 0.21 -2.46; Si 1.31 -2.61 -2.01; H -0.50 1.88 3.01"}, "cell 2": {"from_its_crystal_eV": 1.4, "charge_correction_in_that_eV": 0.54, "film's_bonds_changed": "none", "neighbours_Å": "O 2.50, O 2.51", "guest's_Bader_charge_e": 0.88, "cell's_moment_μB": 0, "lowest_empty_level": {"over_the_film's_valence_edge_eV": 3.53, "share_on_the_guest": 0.51}, "atoms_within_3.6_Å_of_the_guest_xyz": "O -1.95 -0.16 1.56; O -1.46 -2.04 0.03; H 0.38 1.67 -2.43; H 2.20 -2.03 -0.07; H -1.32 1.12 -2.56; H 0.20 1.73 2.63; Si -2.55 -1.66 1.20; O -1.66 2.90 -0.15; C -0.64 1.98 -2.66; H -2.87 -0.18 -1.85; H 1.47 -0.08 -3.09; H -3.20 1.10 -0.67; H 2.63 2.01 1.26"}, "cell 3": {"from_its_crystal_eV": 1.17, "charge_correction_in_that_eV": 0.52, "film's_bonds_changed": "none", "neighbours_Å": "O 2.54, O 2.54", "guest's_Bader_charge_e": 0.87, "cell's_moment_μB": 0, "highest_filled_level": {"over_the_film's_valence_edge_eV": -0.86, "share_on_the_guest": 0.52}, "lowest_empty_level": {"over_the_film's_valence_edge_eV": 4.02, "share_on_the_guest": 0.49}, "atoms_within_3.6_Å_of_the_guest_xyz": "O 1.60 -0.96 1.72; O -1.95 -1.51 -0.63; O -0.72 -0.72 2.67; O 0.17 -2.89 -0.34; H -2.61 1.55 -0.52; H 0.21 -0.54 -3.03; H -2.78 0.82 1.09; H 2.96 -0.76 -1.07; Si 0.84 -0.52 3.12; C -3.23 0.89 0.10; H 1.74 1.50 -2.47; Si -1.36 -3.02 -0.92; Si -3.44 -0.77 -0.67"}}}, "+2": {"mean_from_its_crystal_eV": {"r²SCAN": 4.88, "r²SCAN+rVV10": 4.63, "PBEsol": 4.85}, "mean_from_the_free_atom_eV": {"r²SCAN": 2.48, "r²SCAN+rVV10": 1.98, "PBEsol": 2.13, "HSE06": 2.44, "DD-PBE0": 1.87}, "r²SCAN_lowest_sites": {"cell 1": {"from_its_crystal_eV": 4.61, "charge_correction_in_that_eV": 2.09, "film's_bonds_changed": "none", "neighbours_Å": "O 2.39, O 2.41, O 2.42, O 2.50, O 2.54, O 2.66", "guest's_Bader_charge_e": 1.47, "cell's_moment_μB": 1.0, "guest's_Hirshfeld_moment_μB": 0.52, "highest_filled_level": {"over_the_film's_valence_edge_eV": -0.63, "share_on_the_guest": 0.47}, "lowest_empty_level": {"over_the_film's_valence_edge_eV": 0.22, "share_on_the_guest": 0.5}, "atoms_within_3.6_Å_of_the_guest_xyz": "O -1.60 -0.08 1.78; O -1.02 -1.35 -1.71; O 2.10 0.34 -1.15; O 0.80 0.54 2.30; O 0.17 1.82 -1.77; O 2.05 -1.64 0.43; O -2.25 0.89 -1.58; Si 3.06 -0.44 -0.04; Si -2.56 -0.71 -1.60; O -0.07 -3.01 0.77; Si -0.68 0.51 3.05; Si 1.80 1.74 -1.99; O -3.10 -1.07 -0.12; Si 1.35 -3.07 -0.04; Si -1.40 2.13 -2.23; Si -2.88 -1.11 1.50; O 3.20 0.56 1.23; O 1.06 -2.90 -1.63; Si -0.13 -2.45 -2.63"}, "cell 2": {"from_its_crystal_eV": 5.25, "charge_correction_in_that_eV": 2.07, "film's_bonds_changed": "none", "neighbours_Å": "O 2.29, O 2.31, O 2.37, O 2.43", "guest's_Bader_charge_e": 1.47, "cell's_moment_μB": 1.0, "guest's_Hirshfeld_moment_μB": 0.57, "highest_filled_level": {"over_the_film's_valence_edge_eV": -1.43, "share_on_the_guest": 0.48}, "lowest_empty_level": {"over_the_film's_valence_edge_eV": -0.24, "share_on_the_guest": 0.51}, "atoms_within_3.6_Å_of_the_guest_xyz": "O -0.24 1.67 -1.56; O -1.12 -1.28 -1.56; O 2.31 -0.07 -0.54; O 1.37 -1.60 1.21; O -2.70 -0.69 0.33; H -1.56 2.08 1.42; H 0.09 2.73 1.15; Si 2.65 -1.57 0.14; H -1.03 -0.35 2.90; C -0.97 2.84 0.90; Si -2.50 -1.88 -0.79; Si -1.23 2.88 -0.93; O 0.49 -0.13 -3.23; Si 0.71 1.47 -2.94; H 0.51 0.44 3.32; C -0.07 -0.49 3.41; Si -0.83 -1.08 -3.21; Si 0.87 -1.95 2.79"}, "cell 3": {"from_its_crystal_eV": 4.78, "charge_correction_in_that_eV": 2.1, "film's_bonds_changed": "none", "neighbours_Å": "O 2.25, O 2.25, O 2.28, O 2.29", "guest's_Bader_charge_e": 1.45, "cell's_moment_μB": 1.0, "guest's_Hirshfeld_moment_μB": 0.65, "highest_filled_level": {"over_the_film's_valence_edge_eV": -1.9, "share_on_the_guest": 0.52}, "lowest_empty_level": {"over_the_film's_valence_edge_eV": -0.43, "share_on_the_guest": 0.56}, "atoms_within_3.6_Å_of_the_guest_xyz": "O -1.81 -0.94 -0.95; O -0.47 -0.06 2.20; O 1.83 -0.19 1.35; O 0.25 -2.22 -0.52; H -2.44 1.52 0.63; Si 1.08 0.26 2.78; Si -1.22 -2.46 -1.30; H 0.55 0.06 -3.15; H -2.20 2.14 -1.02; C -2.88 1.58 -0.37; Si -3.27 -0.08 -1.08; Si 3.20 -1.03 0.86; H 3.19 -0.15 -1.44; O -2.88 -0.92 1.94"}}}}, "run_times": ["the guest's starting places, by geometry alone, 3 runs: 16 s each on 4 vCPUs (AMD EPYC).", "relaxations with a learned potential, and not DFT, 18 runs (144 atoms): 6 to 44 s each on one shared H100.", "relaxations at each charge, in r²SCAN at the searches' cutoff, in our DFT code, 3 runs (144 atoms): 2,129 to 3,372 s each on 8 vCPUs (AMD EPYC 9755, Intel Xeon).", "single points in r²SCAN, then r²SCAN+rVV10, then PBEsol, with the search for lower states, in our DFT code, 12 runs (143 to 144 atoms): 48 to 461 s each on 8 vCPUs (AMD EPYC, AMD EPYC 9755, Intel Xeon).", "single points in HSE06, then DD-PBE0, with the search for lower states, in our DFT code, 3 runs (143 atoms): 13 to 17 s each on one H200.", "single points in HSE06, then DD-PBE0, with the search for lower states, in our DFT code, 7 runs (144 atoms): 132 to 1,071 s each on 16 vCPUs (AMD EPYC, Intel Xeon).", "relaxations of the film with the guest taken out, in r²SCAN at the searches' cutoff, in our DFT code, 3 runs (143 atoms): 566 to 1,091 s each on 4 vCPUs (Intel Xeon).", "single points in r²SCAN, with the search for lower states, in our DFT code, 3 runs (143 atoms): 61 to 127 s each on 8 vCPUs (AMD EPYC, Intel Xeon).", "single points in HSE06, then DD-PBE0, with the search for lower states, in our DFT code, 2 runs (144 atoms): 23 to 25 s each on one H100.", "the free atom in r²SCAN, in our DFT code (1 atoms): 252 s on 8 vCPUs (AMD EPYC).", "the free atom in r²SCAN+rVV10, in our DFT code (1 atoms): 210 s on 8 vCPUs (AMD EPYC).", "the free atom in PBEsol, in our DFT code (1 atoms): 164 s on 8 vCPUs (AMD EPYC).", "the free atom in HSE06, in our DFT code (1 atoms): 143 s on 8 vCPUs (AMD EPYC).", "the free atom in DD-PBE0, in our DFT code (1 atoms): 186 s on 8 vCPUs (AMD EPYC).", "the guest's own crystal, relaxed in r²SCAN, in our DFT code (1 atoms): 46 s on 8 vCPUs (AMD EPYC).", "the guest's own crystal, relaxed in r²SCAN+rVV10, in our DFT code (1 atoms): 32 s on 8 vCPUs (AMD EPYC).", "the guest's own crystal, relaxed in PBEsol, in our DFT code (1 atoms): 26 s on 8 vCPUs (AMD EPYC)."]}